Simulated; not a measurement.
{"formula": "V3GeCN", "space_group": "P-3m1", "property": "altermagnetism and spin splitting", "method": {"name": "r²SCAN", "program": "dft", "known_error": "Its classing of a given order agreed with a second analysis for all 137 antiferromagnets in our tests, so it is as sure as the calculated order and structure."}, "notes": ["The remaining notes are on the crystal's structure and ground state.", "r²SCAN can give a metal moments that are too large, or that the real one lacks, and can choose the wrong order."], "caution": "The crystal's structure or ground state is in some doubt; see the notes after the results.", "structure": {"cell": {"a": 2.961, "c": 17.268}, "sites": [["V", "1a", 0, 0, 0], ["V", "1b", 0, 0, 0.5], ["V", "2d", "1/3", "2/3", 0.1331], ["V", "2d", "1/3", "2/3", 0.3687], ["Ge", "2c", 0, 0, 0.2518], ["C", "2d", "1/3", "2/3", 0.5706], ["N", "2d", "1/3", "2/3", 0.9305]], "relaxed_in": "r²SCAN", "starting_structure": "a calculated one from the Open Quantum Materials Database"}, "values": {"is_altermagnet": false, "largest_spin_moment_within_a_sphere_μB": 1.23}, "ground_state": {"method": "r²SCAN", "program": "dft", "energy_above_hull_meV_per_atom": 74, "magnetic_order": "antiferromagnetic"}, "notes_on_the_results": {"notes": ["In the calculated order, spins are opposed in 1/3 of the V1–V3 pairs at 2.86 Å and in 2/3 of the V1–V1 pairs at 2.96 Å. An element's sites are numbered as they come in the structure. The real crystal's pattern can be another.", "It isn't an altermagnet, since a translation takes one spin's atoms to the other's, which makes the two spins' bands the same at every k-point. None of the orders that were searched is one.", "The remaining notes are on the crystal's structure and ground state.", "In its magnetic order, a distortion strains the crystal by up to 1.0% and shifts atoms by up to 0.01 Å, which is averaged out in the structure that is given."]}}